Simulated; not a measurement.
{"formula": "K2Ca(CO3)2", "space_group": "R-3m", "property": "Bader charges", "method": {"name": "r²SCAN, with Bader's analysis of the density", "program": "our DFT code", "known_error": "In our tests on over 100 crystals, our DFT code's and VASP's mean charges of an element differed by 0.01 e in the median, and by about 0.3 e at most, in perchlorates, where our DFT code's match a calculation with all the electrons."}, "notes": ["A Bader charge is not an oxidation state: in a salt it's usually smaller, and in an alloy it also counts how the atoms share the space.", "Our own script averages the atoms' charges, and gives any maximum of the density on a bond between two like atoms of a non-metal or metalloid to those atoms.", "The remaining notes are on the crystal's structure and ground state.", "The gap in r²SCAN is typically 20 to 30% too narrow, by our tests."], "structure": {"cell": {"a": 5.381, "c": 17.994}, "sites": [["K", "6c", 0, 0, 0.2088], ["Ca", "3a", 0, 0, 0], ["C", "6c", 0, 0, 0.4125], ["O", "18h", 0.1382, 0.8618, 0.5871]], "relaxed_in": "r²SCAN", "starting_structure": "a measured one from the Crystallography Open Database"}, "values": {"mean_charges_e": {"K": 0.87, "Ca": 1.65, "C": 2.36, "O": -1.35}, "mean_basin_volumes_Å3": {"K": 18.5, "Ca": 11.7, "C": 3.3, "O": 15.8}}, "ground_state": {"method": "r²SCAN", "program": "our DFT code", "energy_above_hull_meV_per_atom": 0, "magnetic_order": "none"}, "run_times": {"this_property": ["Our DFT code, r²SCAN single point with Bader charges (11 atoms, 245 k-points): 10 s on 4 vCPUs (AMD EPYC)."]}}